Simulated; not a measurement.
{"formula": "BaAl2Sn2", "space_group": "P4/nmm", "property": "Bader charges", "method": {"name": "r²SCAN, with Bader's analysis of the density", "program": "our DFT code", "known_error": "In our tests on over 100 crystals, our DFT code's and VASP's mean charges of an element differed by 0.01 e in the median, and by about 0.3 e at most, in perchlorates, where our DFT code's match a calculation with all the electrons."}, "notes": ["Sites are numbered by element in the order of the structure's list, and are given only where an element's atoms differ by 0.05 e or more.", "A Bader charge is not an oxidation state: in a salt it's usually smaller, and in an alloy it also counts how the atoms share the space.", "Our own script averages the atoms' charges, and gives any maximum of the density on a bond between two like atoms of a non-metal or metalloid to those atoms.", "Electrons between the atoms, as in an electride, count as an atom's unless the density has a maximum there.", "The values leave out spin–orbit coupling."], "caution": "The crystal's structure or ground state is in some doubt; see the notes after the results.", "values": {"mean_charges_e": {"Ba": 1.27, "Al": 0.66, "Sn": -1.29}, "charges_of_unlike_sites_e": {"Al1": 0.46, "Al2": 0.85, "Sn1": -1.13, "Sn2": -1.45}, "mean_basin_volumes_Å3": {"Ba": 28.4, "Al": 18.1, "Sn": 36.8}}, "structure": {"origin_choice": 2, "cell": {"a": 5.107, "c": 10.586}, "sites": [["Ba", "2c", 0.25, 0.25, 0.2501], ["Al", "2a", 0.75, 0.25, 0], ["Al", "2c", 0.25, 0.25, 0.6173], ["Sn", "2b", 0.75, 0.25, 0.5], ["Sn", "2c", 0.25, 0.25, 0.8782]], "relaxed_in": "r²SCAN", "starting_structure": "a calculated one from the Alexandria database"}, "ground_state": {"method": "r²SCAN", "program": "our DFT code", "energy_above_hull_meV_per_atom": 77, "magnetic_order": "none"}, "notes_on_the_results": {"notes": ["The remaining notes are on the crystal's structure and ground state.", "Another structure of this formula, one built by analogy with a form of BaAl₂Ge₂, in space group Pnma, lies 43 meV per atom below the crystal."]}, "run_times": {"this_property": ["Our DFT code, r²SCAN single point with Bader charges (10 atoms, 300 k-points): 29 s on 4 vCPUs (AMD EPYC)."]}}